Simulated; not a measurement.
{"formula": "SiS2", "space_group": "P2_1/c", "property": "Seebeck coefficient against doping and temperature", "of": {"carriers": "holes"}, "method": {"name": "Boltzmann equation at a constant relaxation time, on r²SCAN's bands with spin–orbit coupling", "program": "The DFT code and BoltzTraP2 26.3.1", "known_error": "In our only tests with gaps over 1 eV in r²SCAN, on three oxides and TiCoSb, whose gaps reach 2.2 eV, it fell short of all 14 measured coefficients, typically by a third. Our checks add no k-points between the lines that a note describes, so a value can occasionally be off by several times what they show, above all where many bands cross near an edge, as in a supercell."}, "notes": ["Each mass is that of one parabolic band with as many holes and the same conductivity or Seebeck coefficient.", "The values without an axis are for grains of all orientations side by side. In so low a symmetry the axes are the conductivity's principal ones, which are found anew at each doping and temperature.", "While one sign of carrier conducts, the coefficient depends on how the relaxation time changes with energy, and not on its length. The second set of values has scattering in proportion to the density of states, which in doped crystals missed measurements by more, nearly always falling short, and sometimes had the wrong sign.", "Doping only moves the Fermi level in the static crystal's bands, which is crude at 10²¹ per cm³. Phonon drag and polarons are left out, and whether the crystal can be so doped or so heated isn't calculated.", "The remaining notes are on the crystal's structure and ground state.", "The gap in r²SCAN is typically 20 to 30% too narrow, by our tests."], "caution": "Some of these results are doubtful; see the notes after them.", "structure": {"cell": {"a": 7.39, "b": 7.52, "c": 15.081, "beta": 101.89}, "sites": [["Si", "4e", 0.0591, 0.1406, 0.3365], ["Si", "4e", 0.1966, 0.1294, 0.6645], ["Si", "4e", 0.3653, 0.1295, 0.0009], ["S", "4e", 0.0863, 0.611, 0.9036], ["S", "4e", 0.0894, 0.1276, 0.921], ["S", "4e", 0.2242, 0.6228, 0.2308], ["S", "4e", 0.2554, 0.1409, 0.2495], ["S", "4e", 0.4054, 0.1372, 0.5843], ["S", "4e", 0.4143, 0.6184, 0.5713]], "relaxed_in": "r²SCAN", "starting_structure": "a calculated one from the Materials Project"}, "values": {"net_doping_per_cm3": [1e+18, 1e+19, 1e+20, 1e+21], "seebeck_coefficient_microvolt_per_K": {"300 K": [694, 496, 298, 108], "600 K": [760, 562, 364, 169], "900 K": [803, 605, 407, 211]}, "seebeck_coefficient_with_scattering_by_density_of_states_microvolt_per_K": {"300 K": [651, 453, 258, 86], "600 K": [737, 539, 342, 152], "900 K": [782, 583, 385, 191]}, "seebeck_coefficient_by_axis_microvolt_per_K": {"best conducting": {"300 K": [691, 492, 295, 98], "600 K": [744, 546, 347, 148], "900 K": [784, 586, 387, null]}, "second": {"300 K": [684, 486, 289, 102], "600 K": [759, 561, 363, null], "900 K": [807, 608, 410, null]}, "third": {"300 K": [736, 538, 341, 153], "600 K": [804, 605, 407, 207], "900 K": [833, 635, 436, 235]}}, "conductivity_over_relaxation_time_1e18_per_ohm_m_s": {"300 K": [0.0071, 0.07, 0.68, 5.1], "600 K": [0.0042, 0.042, 0.41, 3.6], "900 K": [0.0031, 0.031, 0.31, 2.8]}, "conductivity_over_relaxation_time_by_axis_1e18_per_ohm_m_s": {"best conducting": {"300 K": [0.01, 0.1, 0.98, 7.3], "600 K": [0.0056, 0.056, 0.55, 4.5], "900 K": [0.0038, 0.038, 0.37, 3.3]}, "second": {"300 K": [0.0084, 0.083, 0.8, 5.6], "600 K": [0.0048, 0.048, 0.47, null], "900 K": [0.0035, 0.035, 0.35, 3.2]}, "third": {"300 K": [0.0027, 0.027, 0.26, 2.4], "600 K": [0.0023, 0.023, 0.23, 2.2], "900 K": [0.002, 0.02, 0.2, 1.9]}}, "fermi_level_below_the_valence_band_top_eV": {"300 K": [-0.16, -0.1, -0.04, 0.04], "600 K": [-0.37, -0.25, -0.13, 0.0], "900 K": [-0.6, -0.42, -0.24, -0.05]}, "conductivity_mass_in_electron_masses": {"300 K": [4.0, 4.0, 4.1, 5.5], "600 K": [6.7, 6.7, 6.8, 7.9], "900 K": [9.0, 9.1, 9.1, 10]}, "seebeck_mass_in_electron_masses": {"300 K": [4.7, 4.7, 4.7, 4.0], "600 K": [4.0, 4.0, 3.9, 3.6], "900 K": [3.7, 3.7, 3.7, 3.5]}, "highest_power_factor_over_relaxation_time_1e10_W_per_m_K2_s": {"300 K": 8.2, "600 K": 10, "900 K": 12}, "doping_at_that_power_factor_per_cm3": {"300 K": 4e+20, "600 K": 8e+20, "900 K": 1e+21}, "seebeck_coefficient_at_that_power_factor_microvolt_per_K": {"300 K": 189, "600 K": 191, "900 K": 211}, "gap_of_these_bands_eV": 3.18}, "ground_state": {"method": "r²SCAN", "program": "dft", "energy_above_hull_meV_per_atom": 18, "magnetic_order": "none"}, "notes_on_the_results": {"notes": ["The bands have a gap of 3.18 eV, against a gap of 3.18 eV without spin–orbit coupling.", "The sums count the calculated bands' states within 1.2 eV of the band edges, with BoltzTraP2's limit on the Fermi function's argument (fd._FD_XMAX) set to 60. For the second set, our script finds the mean squared velocity at each energy in bins of 0.005 meV, on up to eight randomly shifted k-meshes.", "BoltzTraP2 interpolated the bands from 534 k-points that symmetry leaves distinct, and misses further points near the edges by about 2 meV. The crystal's lattice planes lie up to 14.8 Å apart, so each k-point near a band edge was put on a line of 16 across the zone, at right angles to those planes. As a check, the sums were repeated with lines of half as many, and with a Fourier series that is smoother from one line to the next, each time with other random shifts. That changes the given tables of Seebeck coefficients and conductivities by 5% or less, with a coefficient's size taken as at least 86 μV/K and at most 500. Any that it changes by over 5%, or doesn't give, is null, as is an axis's coefficient wherever its conductivity is. So is any mass or power factor that rests on one, or itself changes by over 10%, or whose best doping isn't settled.", "The highest power factor is sought among the dopings of 10¹⁷ to 10²¹ per cm³ that give the coefficient the carriers' own sign, and leave the Fermi level within 0.5 eV of the gap. At 900 K it is still rising at one of those limits.", "The remaining notes are on the crystal's structure and ground state.", "The crystal lies 18 meV per atom above another structure of this formula, one built by analogy with a form of GeS₂, in space group P2_1/c too, whose strongest bonds, judged by their lengths, form layers.", "Another structure of this formula, a measured one (COD 1010272) in space group Ibam, whose strongest bonds, judged by their lengths, form chains, lies 16 meV per atom below the crystal."]}, "run_times": {"this_property": ["r²SCAN+SOC single point with band energies, 3 runs (36 atoms, 12 k-points): from 44 s (bands at 20 k-points) to 2.0 min (bands at 90 k-points) on 16 vCPUs (AMD EPYC), summing to 3.9 min.", "r²SCAN+SOC single point with band energies, 3 runs (36 atoms, 12 k-points): from 3.3 min (bands at 137 k-points) to 8.6 min (bands at 136 k-points) on 16 vCPUs (Intel Xeon), summing to 19 min.", "BoltzTraP2, band interpolation and Boltzmann transport, 3 runs (36 atoms, 34 bands): from 17 s (270 irreducible k-points) to 25 s (534 irreducible k-points) on 4 vCPUs (AMD EPYC), summing to 67 s.", "Together these used 6.2 vCPU-hours."]}}